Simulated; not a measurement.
{"formula": "Y2RhPd", "space_group": "Fm-3m", "property": "Bader charges", "method": {"name": "r²SCAN, with Bader's analysis of the density", "program": "our DFT code", "known_error": "In our tests on over 100 crystals, our DFT code's and VASP's mean charges of an element differed by 0.01 e in the median, and by about 0.3 e at most, in perchlorates, where our DFT code's match a calculation with all the electrons."}, "notes": ["A Bader charge is not an oxidation state: in a salt it's usually smaller, and in an alloy it also counts how the atoms share the space.", "Our own script averages the atoms' charges, and gives any maximum of the density on a bond between two like atoms of a non-metal or metalloid to those atoms.", "Electrons between the atoms, as in an electride, count as an atom's unless the density has a maximum there."], "values": {"mean_charges_e": {"Y": 1.63, "Rh": -1.77, "Pd": -1.49}, "mean_basin_volumes_Å3": {"Y": 15.0, "Rh": 27.2, "Pd": 25.4}}, "structure": {"cell": {"a": 6.913}, "sites": [["Y", "8c", 0.25, 0.25, 0.25], ["Rh", "4a", 0, 0, 0], ["Pd", "4b", 0.5, 0.5, 0.5]], "relaxed_in": "r²SCAN", "starting_structure": "a calculated one from the Alexandria database"}, "ground_state": {"method": "r²SCAN", "program": "our DFT code", "energy_above_hull_meV_per_atom": 17, "magnetic_order": "none"}, "run_times": {"this_property": ["Our DFT code, r²SCAN single point with Bader charges (4 atoms, 14×14×14 k-mesh): 8 s on 4 vCPUs (AMD EPYC)."]}}